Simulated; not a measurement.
{"material": "amorphous Sb₁₆Se₈₄", "family": "selector and phase-change alloys", "design": {"base": "Se", "second": "Sb", "second_percent": 16, "third": null, "third_percent": 0, "fourth": null, "fourth_percent": 0}, "nominal_atomic_percent": {"Sb": 16.0, "Se": 84.0}, "method": "One cell of this glass, which learned potentials quenched from the melt and DFT then relaxed. One cell's values scatter about the glass's. The melts were cooled under a load, which was chosen to bring six trial glasses near their measured densities. So fast a quench leaves more disorder than a real glass has, and the composition may really crystallise or unmix. VASP then calculated the cells in r²SCAN+rVV10 at one k-point, without spin. A cell counts as relaxed if no force is over 0.15 eV/Å. A learned potential proposes how the ions follow a strain or a field, and directions in which it slides are pinned. That can leave one cell's modulus a fifth too high. The moduli are Voigt's averages, an upper bound. Neighbours are counted within 0.4 Å of the sum of their covalent radii but not across four-membered rings, and their means are over the atoms. The mean bond length averages each kind of bond's median. The formation energy is from the elements' crystals and molecules, whose runs had their own cutoff and k-meshes, with no correction. The electrons' responses are plain r²SCAN's. The spectrum is of independent electrons on a finer mesh, with the empty bands raised by HSE06's shift. Tauc's line is fitted where α is 100,000 to 400,000 per cm. The index is at 1550 nm, from that spectrum alone. The index leaves out the defects' absorption, below the Tauc gap or under 0.25 eV in r²SCAN. A nearly gapless cell's index can be a fifth from the others'.", "check_against_measurements": {"summary": "Against measurements on chalcogenide films and glasses, this method's mean error, and its root-mean-square error in a change, were: density 3% low and 4% (32 cases, and 1 with no value); Young's modulus 14% low and 20% (32 cases); index 7% high and 11% (18 cases); dielectric constant κ 4% high and 24% (8 cases, and 2 with no value); Tauc gap 22% low and 29% (27 cases). Over amorphous materials of all sorts, they were 1% high and 2% for 50 bond lengths, and 1% high and 13% for 53 coordination numbers. Between like materials the Tauc gap did no better than predicting no change. There were too few cases to judge dielectric constant κ. No formation energy or thermal conductivity was compared.", "properties": {"density": {"bar": "met", "least_change_taken_as_resolved": "10%"}, "Young's modulus": {"bar": "missed, with an error in a change of 20%, against a bar of 13% and 44% for predicting no change", "least_change_taken_as_resolved": "22%"}, "refractive index": {"bar": "missed, with an error in a change of 11%, against a bar of 3.5% and 22% for predicting no change", "least_change_taken_as_resolved": "13%"}, "mean bond length": {"bar": "missed, with an error in a change of 2.7% among films, against a bar of 2% and 22% for predicting no change", "least_change_taken_as_resolved": "4%"}, "mean coordination number": {"bar": "missed, with an error in a change of 13% (15% among films), against a bar of 10% and 69% for predicting no change", "least_change_taken_as_resolved": "17%"}}, "failed": {"Tauc gap, between like materials": "an error in a change of 29%, against a bar of 9% and 24% for predicting no change"}}, "atoms_in_the_cell": {"Sb": 16, "Se": 84}, "density_g_per_cm3": 4.655, "mean_bond_length_angstrom": 2.5, "formation_energy_ev_per_atom": 0.003, "failures": ["It gave no elastic constants. They came out unstable, which this method's noise can cause."], "structure_from_the_learned_potential": {"cubic_cell_side_angstrom": 14.427, "positions_angstrom": {"Sb": [[10.385, 8.908, 9.352], [12.768, 2.3, 1.393], [12.85, 7.998, 6.565], [0.343, 0.651, 10.006], [1.112, 13.992, 0.752], [8.423, 12.361, 5.052], [3.625, 8.58, 10.524], [7.365, 2.809, 0.805], [4.047, 2.268, 14.266], [9.867, 1.986, 8.426], [11.666, 5.1, 9.441], [10.565, 5.917, 2.126], [10.403, 4.826, 5.711], [14.412, 5.629, 1.682], [0.665, 6.399, 9.497], [0.074, 1.591, 4.571]], "Se": [[5.157, 6.318, 4.271], [5.586, 2.721, 8.886], [6.358, 10.442, 9.294], [6.638, 6.944, 9.57], [8.309, 8.947, 2.02], [0.479, 3.779, 9.984], [4.398, 9.751, 1.392], [10.344, 6.965, 11.264], [11.626, 8.363, 12.672], [3.64, 11.932, 2.045], [1.123, 13.288, 6.891], [13.202, 11.704, 10.878], [3.3, 12.173, 11.916], [6.285, 1.854, 13.035], [12.857, 13.304, 12.525], [2.731, 0.766, 8.948], [0.892, 6.534, 6.927], [10.596, 8.549, 1.73], [1.775, 2.879, 3.05], [0.577, 7.137, 12.656], [2.886, 8.882, 6.813], [9.618, 11.783, 14.391], [13.848, 8.08, 2.51], [1.906, 9.556, 8.815], [9.342, 4.038, 9.99], [10.876, 12.317, 8.123], [11.198, 0.671, 10.549], [7.445, 8.898, 10.673], [5.347, 13.273, 1.067], [10.491, 12.965, 1.786], [6.736, 8.868, 5.96], [1.806, 5.933, 14.25], [5.828, 13.581, 7.822], [2.617, 14.213, 12.923], [2.753, 8.837, 2.733], [12.937, 9.036, 8.992], [0.179, 1.713, 14.043], [9.971, 6.814, 7.666], [9.847, 13.237, 10.033], [0.859, 12.524, 9.973], [5.322, 10.301, 4.751], [8.825, 4.585, 13.978], [0.898, 9.435, 1.345], [7.11, 12.305, 11.904], [10.476, 9.182, 5.735], [1.681, 4.351, 4.961], [14.426, 9.937, 5.593], [13.796, 12.21, 0.0], [6.605, 5.511, 11.383], [7.451, 9.08, 14.272], [12.38, 5.813, 4.059], [6.849, 0.764, 9.213], [4.666, 5.686, 6.462], [10.206, 13.782, 6.372], [4.689, 0.858, 2.015], [1.768, 9.117, 12.319], [8.769, 6.593, 4.418], [12.057, 3.089, 7.504], [12.959, 11.753, 5.529], [3.751, 2.462, 10.294], [6.235, 6.996, 0.274], [8.639, 13.884, 2.91], [8.497, 1.856, 4.797], [5.192, 4.186, 1.266], [7.844, 10.334, 7.425], [11.303, 10.74, 4.173], [10.039, 2.825, 12.874], [4.979, 6.506, 12.787], [10.728, 10.345, 11.814], [3.53, 3.649, 6.244], [12.979, 3.732, 11.345], [2.067, 0.028, 5.014], [3.207, 6.107, 9.968], [13.845, 0.395, 7.534], [12.377, 5.376, 0.128], [8.225, 13.56, 13.497], [7.089, 5.171, 3.595], [10.645, 1.306, 0.165], [5.228, 11.235, 12.918], [6.361, 13.979, 5.584], [10.282, 3.024, 3.7], [13.239, 0.092, 2.806], [3.906, 11.067, 6.423], [8.112, 3.331, 6.609]]}}, "structure_relaxed_by_dft": {"cubic_cell_side_angstrom": 14.52, "positions_angstrom": {"Sb": [[10.38, 8.976, 9.591], [12.924, 2.328, 1.537], [12.752, 8.18, 6.769], [0.3, 0.756, 9.875], [1.089, 13.953, 0.92], [8.384, 12.588, 5.155], [3.491, 8.829, 10.453], [7.319, 2.805, 0.697], [4.009, 2.229, 14.317], [9.907, 1.971, 8.612], [11.832, 4.989, 9.648], [10.689, 5.62, 2.119], [10.597, 4.666, 5.748], [0.07, 5.821, 1.774], [0.394, 6.52, 9.725], [0.182, 1.66, 4.674]], "Se": [[5.308, 6.489, 4.159], [5.579, 2.723, 8.892], [6.439, 10.287, 9.305], [6.607, 6.769, 9.612], [8.467, 8.867, 1.983], [0.519, 3.938, 10.325], [4.409, 9.692, 1.437], [10.591, 7.05, 11.506], [12.055, 8.599, 12.595], [3.86, 11.984, 2.017], [1.22, 13.313, 6.872], [13.231, 11.954, 11.076], [3.376, 12.322, 12.015], [6.237, 1.91, 13.012], [12.784, 13.448, 12.818], [2.758, 0.784, 9.054], [14.5, 6.249, 7.097], [10.574, 8.12, 1.277], [1.85, 2.914, 2.999], [0.632, 7.215, 12.784], [3.287, 9.104, 6.927], [9.457, 11.884, 0.196], [13.811, 8.285, 2.296], [1.939, 9.921, 8.641], [9.41, 4.102, 10.088], [10.983, 12.371, 7.947], [11.045, 0.45, 10.562], [7.429, 8.71, 10.726], [5.434, 13.355, 0.866], [10.229, 13.184, 1.935], [7.052, 8.935, 5.947], [1.88, 6.034, 14.41], [5.963, 13.595, 8.212], [2.608, 14.268, 13.133], [2.714, 9.114, 2.916], [12.9, 9.418, 9.014], [0.256, 1.646, 14.334], [10.447, 6.93, 7.623], [9.797, 13.121, 9.841], [0.791, 12.735, 10.212], [5.604, 10.4, 4.706], [8.849, 4.66, 14.073], [0.92, 9.639, 1.402], [7.209, 12.247, 11.97], [10.764, 9.318, 5.328], [1.836, 4.511, 4.741], [0.148, 9.717, 5.644], [13.727, 12.302, 0.133], [6.307, 5.383, 11.467], [7.349, 9.065, 14.465], [12.485, 5.674, 4.109], [6.879, 0.845, 9.481], [4.76, 5.842, 6.345], [10.346, 13.928, 6.278], [4.764, 0.805, 1.941], [1.743, 9.236, 12.416], [8.913, 6.395, 4.421], [12.191, 2.961, 7.799], [13.467, 11.662, 5.226], [3.688, 2.637, 10.262], [6.136, 6.964, 0.261], [8.342, 14.122, 3.049], [8.184, 2.137, 4.897], [5.171, 4.182, 1.207], [8.002, 10.404, 7.499], [11.827, 10.692, 3.81], [10.166, 2.937, 13.058], [4.847, 6.627, 12.85], [10.753, 10.446, 11.943], [3.619, 3.806, 6.134], [13.033, 3.676, 11.602], [2.181, 0.077, 5.089], [3.002, 6.407, 9.74], [13.935, 0.254, 7.431], [12.601, 5.257, 0.2], [8.381, 13.621, 13.422], [7.13, 5.194, 3.472], [10.796, 1.401, 0.246], [5.265, 11.307, 13.013], [6.296, 14.025, 5.942], [10.195, 2.806, 3.818], [13.348, 0.11, 3.0], [4.243, 11.234, 6.393], [8.109, 3.505, 6.773]]}}, "run_times": ["melt and quench on a learned NEP in LAMMPS, and an anneal on PET-MAD-S 1.6, 6 runs (100 atoms): 1,020 to 1,076 s each on 4 vCPUs (AMD EPYC).", "r²SCAN+rVV10 relaxation in VASP, 6 runs (100 atoms): 637 to 2,386 s each on 16 vCPUs (AMD EPYC, Intel Xeon).", "a step, with no result, 4 runs: 73 to 163 s each on 16 vCPUs (AMD EPYC, Intel Xeon).", "r²SCAN+rVV10 elastic constants in VASP, 5 runs (100 atoms): 1,040 to 1,369 s each on 16 vCPUs (AMD EPYC).", "HSE06 levels in VASP, 4 runs (100 atoms): 185 to 1,336 s each on 16 vCPUs (AMD EPYC, Intel Xeon).", "r²SCAN optical spectrum in VASP, 4 runs (100 atoms): 666 to 1,129 s each on 16 vCPUs (AMD EPYC).", "r²SCAN+rVV10 elastic constants in VASP, with no result: 1,257 s on 16 vCPUs (Intel Xeon)."]}